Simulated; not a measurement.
{"step": "Rh(EtCp)(cod)* + O* → Rh(cyclo[CH2CH2CHCHCH2CHCHCH])(EtCp)* + OH*", "covered_by": "O*, 12 in the cell, or 7.6 a nm²", "abbreviations": {"EtCp": "ethylcyclopentadienyl, C7H9", "cod": "1,5-cyclooctadiene, C8H12"}, "face": "Rh(111)", "about": "Part of a network of reactions for the thermal atomic layer deposition of Rh on itself. The slab was cut from the crystal at rev-vdW-DF2's lattice (a = 3.811 Å), and is 6.6 Å thick, with its lowest 50% of atoms held. In rev-vdW-DF2's tests of this slab with Cl, CO and an adatom, a finer k-mesh than the energies' moved an energy of adsorption by up to 0.01 eV (0.6%), a wider cell (where the site was the same) by 0.04 eV (2.1%), and more held layers by 0.06 eV (3.0%), where the percentages are of those energies' mean size. The clean slab has no moment in rev-vdW-DF2, but r²SCAN+rVV10 has a magnetic state that is 3 meV an atom lower, which isn't used.", "method": "Plane-wave PAW DFT in our DFT code. rev-vdW-DF2 made the structures and vibrations, from starts that learned potentials proposed, and r²SCAN+rVV10, optB88-vdW and RPBE are single points on those structures. optB88-vdW is close kin to rev-vdW-DF2, so their agreement shows little. RPBE has no dispersion, so it binds large fragments too weakly, to the slab and to each other. A star marks what is adsorbed. Energies are electronic, with no zero-point energy unless they say so. PET-MAD ran with D3 dispersion. The slab is Rh100, with its lowest 50 atoms held, in a cell of 1.57 nm² by 27.5 Å, with a dipole correction. Its k-mesh is 2×2 shifted for structures and 3×3 for energies, which are extrapolated from a Gaussian smearing of 0.2 eV. Each energy had a search for lower electronic states. rev-vdW-DF2's also tested for a magnet, and the other methods have spin only where it found one. In a bond or a structure the slab's atoms are marked (s) and the layer's (l), and z is from the slab's highest atom under the layer alone. Atoms count as bonded within 1.22 times the sum of their covalent radii plus 0.1 Å, and hollows of different stacking aren't told apart. Wavenumbers are with the slab held still, so by the reduced mass the stretch of a bond to one of its atoms is too low, by up to about half where that atom is much the lighter. The layer is held still too, so the stretch of a heavy atom's bond to one of its light atoms can be several times too low. The layer's copies are spectators, and whatever the equation names is added to them. Every structure has that same count, which stay whole on the slab but are arranged anew, and its energy is taken against the layer alone, as its own search arranged it, which needn't be the lowest way. What is added can squeeze the spectators into the rest of a small cell, which can cost more than on a wide face at this coverage. Only a metal atom that is added, bare or in a complex, may bond to spectators, and not if one of its ligands is their like. Any other bond to one counts as another species, and so as another step. Whether such a layer would form, or last at a process's temperature, isn't tested here. Each reactant and product is at its lowest found, in a cell of its own with the whole layer. But Rh(EtCp)(cod)* was sought by landing the free molecule, so a lower form may lie behind a barrier. A path may pass through such a form, and the values still count from the given one.", "the_layer_alone_in_rev-vdW-DF2": {"copies_by_their_bonds": {"O to 3 Rh": 12}}, "search": "The learned potential PET-MAD began 18 scans and 40 guesses with the bonds half made, tried tops in 80 further arrangements of the spectators, and refined the lowest. DFT tried 3 of its lowest paths, and a lower one may exist. Moves between sites, of the spectators too, are taken to be faster than the step.", "known_errors": ["Against 15 barriers of small molecules on Ru, Rh, Ir and NiAl, derived from measurements (three are those of functionals that match molecular beams, one of them RPBE), the mean absolute error was 0.41 eV (46% of the mean size) in rev-vdW-DF2, 0.50 (55%) in r²SCAN+rVV10, 0.35 (39%) in optB88-vdW and 0.16 (18%) in RPBE. On average rev-vdW-DF2 put the 7 from the gas 0.56 eV (77%) too low, the 5 splittings on the surface 0.29 eV (31%) too low and the 3 recombinations 0.28 eV (22%) too high. In rev-vdW-DF2, 29 differences between them of over 0.2 eV (0.87 on average) were 58% off, and 86% had the right sign. So rev-vdW-DF2 missed our pass mark (0.2 eV and 25%, with differences under 50% off and 85% right in sign). RPBE met it. Trends between faces are barely tested. No measured case had a halogen, a precursor or a large ligand, or was on Mo or a silicide.", "In all 26 whole reactions that were checked against tabulated enthalpies (of metal halides, carbonyls and RuO₄), all four methods put the way from the gaseous precursor to the film too far uphill, by a mean 1.6 to 1.9 eV a molecule (47% to 57% of the mean size). Their spread doesn't show this error, and how it's shared among the steps is unknown.", "That check is of clean faces. Among spectators only two values were checked, water's binding among O on Ru and CO's barrier to burning among O on Rh (with 0.44 of a layer, against the measured 0.5), and the mean absolute error was 0.18 eV (20% of the mean size) in rev-vdW-DF2, 0.33 (37%) in r²SCAN+rVV10, 0.18 (21%) in optB88-vdW and 0.27 (30%) in RPBE. These are too few for a pass.", "A lower arrangement may exist. A fragment that is no step's reactant has seldom had such a start.", "Of 161 random states and tops on covered faces, a search twice as long from another seed found one lower by over 0.1 eV for 29 (18%), by 1.12 eV at most, and only a higher one for 25. It found one for 1 of the 2 that had none.", "In 14 random cases with no spin in the narrower cells, VASP's r²SCAN+rVV10 gave the saddles' heights over their two ends within 0.008 eV of this program's on average (1.0% of their mean size), and 0.04 eV at worst."], "outcome": "The top is a saddle that was converged on DFT's forces, with a negative curvature along its mode. DFT relaxations from its two sides gave the structures before and after it. Those could stop at 0.05 eV/Å, so either may be a shelf and no true minimum.", "top_above_the_reactants_eV": {"covered": {"rev-vdW-DF2": 0.82, "r²SCAN+rVV10": 0.91, "optB88-vdW": 0.88, "RPBE": 0.89, "range": "0.09 eV, 10% of their mean size (0.09 eV without RPBE)"}, "clean": {"rev-vdW-DF2": 1.32, "r²SCAN+rVV10": 1.32, "optB88-vdW": 1.37, "RPBE": 1.79}}, "rise_of_the_top_from_the_clean_face_eV": {"rev-vdW-DF2": 0.56, "r²SCAN+rVV10": 0.81, "optB88-vdW": 0.34, "RPBE": -0.25, "range": "1.06 eV, 216% of their mean size (0.47 eV without RPBE)", "signs": "differ, but only by RPBE's"}, "rates": {"about": "By transition-state theory, at kT/h over the highest in free energy of the top and the two sides, with no tunnelling, diffusion or count of equivalent paths. Where two fragments meet, a constant is per site, and is to be multiplied by both coverages. The adsorbate's atoms vibrate harmonically on a rigid slab, with imaginary modes and those under 50 cm⁻¹ raised to that, which understates the entropy of what is loosely bound. They leave out the layer's own vibrations and the entropy of its arrangements. The products apart have no energy here, so no rise to them is counted.", "°C": [200, 300, 400], "forward": {"rev-vdW-DF2_zero_point_change_to_the_top_eV": -0.16, "rev-vdW-DF2_prefactor_over_the_top_at_300_°C_per_s": "5.2e+12", "log10_rate_constant_per_s": {"rev-vdW-DF2": [5.6, 6.9, 7.8], "r²SCAN+rVV10": [4.6, 6.1, 7.1], "optB88-vdW": [5.0, 6.4, 7.4], "RPBE": [4.8, 6.2, 7.3], "range": [1.0, 0.8, 0.7], "range_without_RPBE": [1.0, 0.8, 0.7]}}}, "in_rev-vdW-DF2": {"apart": {"Rh(EtCp)(cod)*": "it lies clear of the slab", "O*": "O to 3 Rh"}, "along_the_path": {"before": {"eV_against_the_top_on_the_structures_mesh": -0.71, "parting_C22–H24_Å": 1.11, "forming_H24–O38_Å": 2.41, "bonded": "O to 3 Rh"}, "top": {"eV_against_the_top_on_the_structures_mesh": 0.0, "parting_C22–H24_Å": 1.36, "forming_H24–O38_Å": 1.23, "bonded": "O to 3 Rh"}, "after": {"eV_against_the_top_on_the_structures_mesh": -0.97, "parting_C22–H24_Å": 2.96, "forming_H24–O38_Å": 0.98, "bonded": "O to 2 Rh"}}, "at_the_top": {"bonds_to_the_slab_Å": {"O38–Rh(s)": [2.03, 2.07, 2.21]}, "own_bonds_Å": {"C2–C6": 1.53, "Rh1–C9": 2.21, "C6–C9": 1.5, "Rh1–C10": 2.2, "C9–C10": 1.44, "Rh1–C12": 2.27, "C10–C12": 1.43, "Rh1–C14": 2.27, "C12–C14": 1.42, "Rh1–C16": 2.2, "C9–C16": 1.44, "C14–C16": 1.44, "Rh1–C18": 2.16, "Rh1–C20": 2.14, "C18–C20": 1.42, "C20–C22": 1.45, "C22–H24": 1.36, "C22–C25": 1.53, "Rh1–C28": 2.23, "C25–C28": 1.51, "Rh1–C30": 2.18, "C28–C30": 1.41, "C30–C32": 1.51, "C18–C35": 1.52, "C32–C35": 1.53, "H24–O38": 1.23}, "bader_charge_e": 0.11, "bader_charges_e": {"Rh1": 0.52, "C2": 0.03, "C6": 0.07, "C9": -0.06, "C10": -0.1, "C12": -0.08, "C14": -0.06, "C16": -0.1, "C18": -0.09, "C20": -0.11, "C22": -0.12, "C25": 0.06, "C28": -0.1, "C30": -0.07, "C32": 0.06, "C35": 0.05, "O38": -0.84}, "work_function_eV": {"the_layer_alone": 6.37, "with_it": 4.24}, "wavenumbers_cm-1": "1295i 23 31 36 41 50 60 63 81 105 140 156 164 211 223 230 249 270 303 315 326 332 355 361 371 390 421 434 483 532 552 561 569 589 628 680 691 761 763 787 795 812 823 839 845 857 863 873 886 910 912 934 956 968 974 980 1013 1019 1035 1046 1051 1055 1060 1096 1131 1140 1158 1170 1187 1202 1211 1223 1227 1246 1266 1291 1295 1318 1333 1335 1355 1363 1372 1383 1389 1417 1423 1433 1444 1450 1453 1458 1465 1473 2899 2901 2944 2954 2955 2957 2968 2978 2989 3001 3015 3019 3020 3025 3053 3064 3121 3122 3130 3151", "to_the_nearest_spectators_Å": ["H19–O(l) 2.19", "H17–O(l) 2.29", "H23–O(l) 2.64"], "structure_Å": "Rh1 0.00 0.00 4.83; C2 3.49 -1.68 4.30; H3 4.31 -2.38 4.53; H4 3.81 -1.08 3.43; H5 2.61 -2.26 4.00; C6 3.19 -0.79 5.51; H7 4.12 -0.28 5.82; H8 2.89 -1.41 6.37; C9 2.15 0.27 5.28; C10 1.36 0.92 6.29; H11 1.36 0.66 7.35; C12 0.63 2.00 5.70; H13 -0.04 2.68 6.21; C14 0.92 2.00 4.31; H15 0.51 2.67 3.56; C16 1.83 0.92 4.04; H17 2.25 0.69 3.06; C18 -0.20 -1.66 3.45; H19 0.74 -1.78 2.91; C20 -1.00 -0.57 3.02; H21 -0.60 0.06 2.21; C22 -2.37 -0.30 3.40; H23 -2.67 0.74 3.20; H24 -2.99 -0.90 2.36; C25 -2.92 -0.88 4.70; H26 -3.86 -0.37 4.94; H27 -3.16 -1.95 4.61; C28 -1.90 -0.63 5.79; H29 -2.14 0.20 6.47; C30 -0.86 -1.50 6.16; H31 -0.41 -1.32 7.14; C32 -0.64 -2.89 5.61; H33 -1.35 -3.60 6.08; H34 0.36 -3.22 5.91; C35 -0.74 -2.94 4.08; H36 -0.16 -3.79 3.69; H37 -1.77 -3.12 3.74; O38 -3.27 -1.38 1.26; Rh(s) -4.70 -0.67 -0.07; Rh(s) -3.40 -3.14 -0.07; Rh(s) -1.97 -0.78 -0.19; O(l) 1.98 -1.48 1.12; O(l) 3.50 0.79 1.15; O(l) -1.98 2.29 1.18"}}, "notes": ["Rh(EtCp)(cod)* is bound differently on the clean face (C to 1 Rh (×2)), so the two faces' values are of unlike states.", "Some of the clean face's values are from a cell of another width.", "The two faces' tops are bound in unlike ways, so their difference includes a change of path."], "doubts": ["Some of these results are doubtful; see the notes after them."], "notes_on_the_results": {"doubts": ["Rh(EtCp)(cod)* has no bond to the surface, but a Bader charge of +0.60 e in rev-vdW-DF2. The energy of such a transfer of charge depends on the cell's area, and these functionals tend to overstate it."]}, "run_times": ["a search for a fragment's layers with the learned potential PET-MAD (133 atoms): 1,316 s on 16 vCPUs (AMD EPYC).", "anneals by molecular dynamics, and relaxations with a learned potential, and not DFT (112 atoms): 91 s on one shared H100.", "relaxations with a learned potential, and not DFT (112 atoms): 1 s on one shared H100.", "rev-vdW-DF2 relaxation of a slab in our DFT code, 5 runs (112 atoms): 83 to 113 s each on 16 vCPUs (AMD EPYC).", "rev-vdW-DF2 single point on a slab in our DFT code, with a search for lower electronic states, 4 runs (112 to 150 atoms): 72 to 1,092 s each on 16 vCPUs (AMD EPYC).", "a search for a fragment's poses with the learned potential PET-MAD (137 atoms): 1,999 s on 16 vCPUs (Intel Xeon).", "a search for a step's saddles with the learned potential PET-MAD, 2 runs (138 to 150 atoms): 3,131 to 5,877 s each on 16 vCPUs (AMD EPYC, Intel Xeon).", "a search for a fragment's poses among spectators with the learned potential PET-MAD (149 atoms): 490 s on 16 vCPUs (AMD EPYC).", "rev-vdW-DF2 search for a saddle and its ends in our DFT code, with the learned potential PET-MAD choosing the steps (150 atoms): 3,627 s on 16 vCPUs (AMD EPYC).", "r²SCAN+rVV10 single point on a slab in our DFT code, with a search for lower electronic states, 2 runs (112 to 150 atoms): 408 to 471 s each on 16 vCPUs (AMD EPYC).", "optB88-vdW single point on a slab in our DFT code, with a search for lower electronic states, 2 runs (112 to 150 atoms): 104 to 134 s each on 16 vCPUs (AMD EPYC).", "RPBE single point on a slab in our DFT code, with a search for lower electronic states, 2 runs (112 to 150 atoms): 100 to 129 s each on 16 vCPUs (AMD EPYC).", "rev-vdW-DF2 force constants of an adsorbate by finite differences in our DFT code, 7 runs (150 atoms): 1,493 to 3,314 s each on 16 vCPUs (AMD EPYC, Intel Xeon)."]}